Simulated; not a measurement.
{"property": "hyperfine couplings of a paramagnetic defect, as ESR and ENDOR would see them", "host": "wurtzite AlN", "formula": "AlN", "defect": "Ca on a site of Al next to Mg on a site of Al", "symbol": "Ca_Al–Mg_Al", "charge": 1, "spin_S": "3/2", "method": "Every coupling is calculated by DFT, and not measured, in the plane-wave PAW program VASP 6.6.1 (a patched build), with the tensors as in Szász, Hornos, Marsman and Gali (Phys. Rev. B 88, 075202). Each is under its method's name: the screened hybrid HSE06; DD-PBE0, an unscreened hybrid with a share of 1/ε∞ = 0.236 of exact exchange (with ε∞ from r²SCAN in our DFT code); the meta-GGA r²SCAN; or the GGA PBEsol. With less exact exchange a trapped carrier tends to spread further. The cell has 160 sites, on r²SCAN's lattice from our DFT code, with the Γ point alone, a cutoff of 405 eV and the PAW files Al_GW, Ca_sv_GW, Mg_pv and N. The starting structure and the spin came from an earlier search over sites, shapes and spins, in r²SCAN and HSE06 in our DFT code. HSE06 relaxed it at that spin, aiming at forces under 0.05 eV/Å. Each method was then made self-consistent at that one structure and spin, from HSE06's orbitals. To show the one k-point's error, which is probably smaller in the hybrids, PBEsol was also run on a 2×2×2 Monkhorst–Pack mesh. The contact term includes VASP's perturbative term for the core's polarisation at N, which VASP finds with a GGA's potential in every method. It leaves out the frozen core's polarisation at Al, Ca and Mg. No zero-field splitting is given, since this method can't give one for spins on heavier atoms or on separate anions. The calculation is scalar-relativistic, with no spin–orbit coupling, and so has no g shift and no orbital term. It has no vibrations either. Nuclear spins, moments and abundances are from EasySpin's table, after Stone (IAEA INDC(NDS)-0658 and 0650).", "lab_check": "For nuclei other than transition-metal guests' own, the method passed its check against 73 measured couplings of 45 centres: HSE06's median error in a coupling's size was 7%, with 65 within 30%. DD-PBE0's was 7%, r²SCAN's 10% and PBEsol's 19%. HSE06's median error in 16 measured quadrupole couplings' sizes was 8%, and 58 of 71 centres had the point group of their source's model. Signs weren't checked, and many of the measured values were read from abstracts or from others' tables. Another 8 measured centres have no finished calculation.", "known_error": "In tests in HSE06 on a few centres, the largest coupling of the atom with the most spin changed by up to 7% in a cell twice as large (5 centres, in SiC, AlN, Si₃N₄ and HfO₂), by up to 3% with a higher cutoff and finer grids (9 centres), and by under 1% when relaxed further (10). In the first two of those tests, weaker couplings changed by up to 11% and 6%. All of those were at the Γ point. For five more centres in smaller cells of InGaZnO₄, In₂O₃ and ZnO, three of them at a mean-value point, the higher cutoff and finer grids changed none by over 4%. In narrower gaps the spin reaches further, and the errors are larger: for Se⁺ in Si, in PBEsol, 512 sites on a mesh changed the nearest Si's coupling by about 20%, and a weaker one by over a factor of two. Each PAW file was tested on a few small radicals or free ions, against all-electron X2C in PySCF in the same functional, with the coupling's operator by our own code. Each isotope below has VASP's error in a for the worst test with s-like spin, and for the worst with pure p or d spin, whose a comes from polarisation alone, where there was such a test. Those errors are percentages of the all-electron HSE06 value, and a positive one lies on the side away from zero. With p or d spin, much of r²SCAN's and PBEsol's difference from HSE06 in a is this error in the core's treatment, so b and the atoms' spins compare the functionals more fairly. The field gradients weren't tested in that way. Quadrupole couplings of B, Zn, Ga, Ge and In may be somewhat off. Searching 61 defects again, with three times the random moves, found a lower state at 7 of their 183 stable charges (4%).", "definitions": "Couplings are for H = S·A·I, with the state's whole spin S, and include the sign of the isotope's magnetic moment. The isotropic part a is the contact term. The axial part b is half of the dipolar principal value of largest size, so an axial tensor has a + 2b along its axis and a − b across it. At g = 2, 28.0 MHz splits a line by 1 mT. Vzz is the electric field gradient's principal value of largest size, and η is |Vxx − Vyy|/|Vzz|. In the methods other than HSE06, b and Vzz are from the principal values whose axes lie nearest to HSE06's. An atom's spin is the net spin, in electrons, of all the space that is nearer to it than to any other atom, so a vacancy's is shared among its neighbours. The parts by angular momentum are those within its PAW sphere, which misses much of a diffuse orbital and can take in some of a neighbour's. Places are in Å from the defect's middle. They and the axes are in the Cartesian frame of the primitive cell below. A small v is a vacancy.", "notes": ["The search's lowest state has opposed spins, whose couplings one determinant can't give, so the state with those spins parallel is given by our choice.", "Another state, with Sz = 1/2, was relaxed too, and in HSE06 lies 0.01 eV below this one, which is too close to tell which is the ground state. That one has opposed spins, and so is a mixture of spin states, whose own energies usually lie further apart.", "The quadrupole coupling of Al may be somewhat too small, through its PAW file."], "structure_in_HSE06": {"in_words": "One Mg lies on a 4-fold site of Al, with 4 N at 1.98 to 2.11 Å. One Ca lies on a 4-fold site of Al, with 5 N at 2.20 to 2.75 Å. Those two atoms are 3.05 Å apart.", "atoms_as_element_x_y_z_spin": ["Mg 0.81 0.48 -1.20 0.01", "Ca -0.81 -0.48 1.20 0.14", "N 2.46 -0.53 -1.66 0.03", "N 0.78 2.41 -1.66 0.03", "N -0.91 -0.53 -1.54 0.02", "N 1.07 0.62 0.89 0.77", "N -2.67 0.65 0.74 0.75", "N -0.78 -2.65 0.73 0.75", "N -0.78 -0.45 3.46 0.04"]}, "spin_on_all_atoms_by_element": {"HSE06": {"Al": -0.01, "Ca": 0.14, "Mg": 0.01, "N": 2.86}, "DD-PBE0": {"Al": 0.0, "Ca": 0.14, "Mg": 0.01, "N": 2.86}, "r²SCAN": {"Al": -0.01, "Ca": 0.13, "Mg": 0.01, "N": 2.87}, "PBEsol": {"Al": 0.04, "Ca": 0.11, "Mg": 0.01, "N": 2.84}, "PBEsol on the mesh": {"Al": 0.05, "Ca": 0.12, "Mg": 0.01, "N": 2.83}}, "isotopes": {"⁴³Ca": {"I": "7/2", "γ/2π_MHz/T": -2.869, "Q_barn": -0.0408, "natural_abundance_percent": 0.135, "tests_on_radicals": {"with s-like spin": {"all_electron_a_in_HSE06_MHz": -299, "VASP's_error_percent": {"HSE06": 2, "r²SCAN": 3, "PBEsol": 3}}, "VASP's_error_in_b_in_HSE06_percent": -3}}, "²⁵Mg": {"I": "5/2", "γ/2π_MHz/T": -2.608, "Q_barn": 0.199, "natural_abundance_percent": 10.0, "tests_on_radicals": {"with s-like spin": {"all_electron_a_in_HSE06_MHz": -177, "VASP's_error_percent": {"HSE06": 0, "r²SCAN": -6, "PBEsol": 0}}, "VASP's_error_in_b_in_HSE06_percent": 1}}, "¹⁴N": {"I": "1", "γ/2π_MHz/T": 3.078, "Q_barn": 0.02044, "natural_abundance_percent": 99.632, "tests_on_radicals": {"with s-like spin": {"all_electron_a_in_HSE06_MHz": 127, "VASP's_error_percent": {"HSE06": 2, "r²SCAN": 13, "PBEsol": 5}}, "with pure p spin": {"all_electron_a_in_HSE06_MHz": 26.2, "VASP's_error_percent": {"HSE06": 6, "r²SCAN": 67, "PBEsol": 22}}, "VASP's_error_in_b_in_HSE06_percent": 3}}, "²⁷Al": {"I": "5/2", "γ/2π_MHz/T": 11.103, "Q_barn": 0.1466, "natural_abundance_percent": 100.0, "tests_on_radicals": {"with s-like spin": {"all_electron_a_in_HSE06_MHz": 640, "VASP's_error_percent": {"HSE06": -1, "r²SCAN": -5, "PBEsol": 0}}, "with pure p spin": {"all_electron_a_in_HSE06_MHz": -118, "VASP's_error_percent": {"HSE06": 4, "r²SCAN": 11, "PBEsol": -4}}, "VASP's_error_in_b_in_HSE06_percent": 0}}}, "about_the_shells": "No symmetry was imposed on the runs. The approximate point group has those of the crystal's operations that keep the nearby atoms within 0.07 Å (0.2 Å in a flexible network, if its bonds match), and the main spins and their couplings within 15%, in HSE06 or on a mesh if one was run. Spins and tensors are averaged over it, since the supercell and its k-point often have less symmetry than the defect. Where they split like nuclei by more than that, the group found is too low. A shell is the nuclei of one element that lie about as far from the defect's middle and whose principal values match within about 5% of the largest, by symmetry or by chance. Its values are their mean, and its place, neighbours and axis are those of one of them. Only the defect's own atoms, those with the most spin and the most strongly coupled are given, and none that lies nearly as close to the defect's image in the next cell. The values are for one frozen structure, whose spin can be gathered on fewer atoms than ESR finds. A real centre that hops or tunnels between like distortions shows their average, and one on another of the host's sites may differ.", "approximate_point_group": "Cs", "shells": [{"nucleus": "⁴³Ca", "count": 1, "role": "the defect's own", "place_Å": "-0.81 -0.48 1.20", "from_the_nearest_atom_with_the_most_spin_Å": 2.2, "neighbours": "5 N at 2.20 to 2.75 Å", "spin_on_each_atom": {"HSE06": 0.142, "DD-PBE0": 0.141, "r²SCAN": 0.132, "PBEsol": 0.109, "PBEsol on the mesh": 0.115}, "spin_in_its_sphere_in_HSE06": {"s": 0.032, "p": 0.027, "d": 0.1}, "isotropic_a_MHz": {"HSE06": -27.9, "DD-PBE0": -27.5, "PBEsol": 3.26, "PBEsol on the mesh": -1.21}, "axial_b_MHz": {"HSE06": 2.54, "DD-PBE0": 2.54, "r²SCAN": 2.44, "PBEsol": 2.48, "PBEsol on the mesh": 2.28}, "principal_values_in_HSE06_MHz": [-31.1, -29.8, -22.8], "axis_of_b_in_HSE06": "-0.12 -0.07 0.99", "quadrupole_coupling_eQVzz/h_MHz": {"HSE06": 3.96, "DD-PBE0": 3.94, "r²SCAN": 3.36, "PBEsol": 2.61, "PBEsol on the mesh": 2.39}, "η_in_HSE06": 0.37}, {"nucleus": "²⁵Mg", "count": 1, "role": "the defect's own", "place_Å": "0.81 0.48 -1.20", "from_the_nearest_atom_with_the_most_spin_Å": 2.11, "neighbours": "4 N at 1.98 to 2.11 Å", "spin_on_each_atom": {"HSE06": 0.006, "DD-PBE0": 0.006, "r²SCAN": 0.006, "PBEsol": 0.009, "PBEsol on the mesh": 0.01}, "spin_in_its_sphere_in_HSE06": {"s": -0.002, "p": 0.001, "d": 0.003}, "isotropic_a_MHz": {"HSE06": 1.61, "DD-PBE0": 1.61, "r²SCAN": 1.53, "PBEsol": 1.14, "PBEsol on the mesh": 1.18}, "axial_b_MHz": {"HSE06": -0.29, "DD-PBE0": -0.29, "r²SCAN": -0.27, "PBEsol": -0.25, "PBEsol on the mesh": -0.27}, "principal_values_in_HSE06_MHz": [1.93, 1.88, 1.02], "axis_of_b_in_HSE06": "0.10 0.06 0.99", "quadrupole_coupling_eQVzz/h_MHz": {"HSE06": 14.5, "DD-PBE0": 14.4, "r²SCAN": 13.9, "PBEsol": 12.2, "PBEsol on the mesh": 12.5}, "η_in_HSE06": 0.33}, {"nucleus": "¹⁴N", "count": 2, "place_Å": "-0.78 -2.65 0.73", "from_the_nearest_atom_with_the_most_spin_Å": 3.76, "neighbours": "3 Al at 1.90 to 1.95 Å and 1 Ca at 2.23 Å", "spin_on_each_atom": {"HSE06": 0.749, "DD-PBE0": 0.746, "r²SCAN": 0.68, "PBEsol": 0.516, "PBEsol on the mesh": 0.536}, "spin_in_its_sphere_in_HSE06": {"s": 0.018, "p": 0.49}, "isotropic_a_MHz": {"HSE06": 7.56, "DD-PBE0": 7.33, "r²SCAN": 13.6, "PBEsol": 4.43, "PBEsol on the mesh": 4.71}, "core's_part_of_a_in_HSE06_MHz": -11.7, "axial_b_MHz": {"HSE06": 11.8, "DD-PBE0": 11.8, "r²SCAN": 10.9, "PBEsol": 7.88, "PBEsol on the mesh": 8.25}, "principal_values_in_HSE06_MHz": [31.2, -4.27, -4.21], "axis_of_b_in_HSE06": "0.00 0.95 0.32", "quadrupole_coupling_eQVzz/h_MHz": {"HSE06": 5.26, "DD-PBE0": 5.24, "r²SCAN": 4.65, "PBEsol": 3.08, "PBEsol on the mesh": 3.29}, "η_in_HSE06": 0.01}, {"nucleus": "¹⁴N", "count": 1, "role": "the one with the most spin in HSE06", "place_Å": "1.07 0.62 0.89", "neighbours": "2 Al at 1.86 to 1.87 Å, 1 Mg at 2.11 Å and 1 Ca at 2.20 Å", "spin_on_each_atom": {"HSE06": 0.771, "DD-PBE0": 0.767, "r²SCAN": 0.715, "PBEsol": 0.602, "PBEsol on the mesh": 0.614}, "spin_in_its_sphere_in_HSE06": {"s": 0.017, "p": 0.497}, "isotropic_a_MHz": {"HSE06": 6.25, "DD-PBE0": 6.06, "r²SCAN": 12.9, "PBEsol": 4.18, "PBEsol on the mesh": 4.4}, "core's_part_of_a_in_HSE06_MHz": -11.8, "axial_b_MHz": {"HSE06": 11.8, "DD-PBE0": 11.7, "r²SCAN": 11.0, "PBEsol": 7.77, "PBEsol on the mesh": 8.2}, "principal_values_in_HSE06_MHz": [29.8, -5.71, -5.33], "axis_of_b_in_HSE06": "0.66 0.38 -0.64", "quadrupole_coupling_eQVzz/h_MHz": {"HSE06": 5.83, "DD-PBE0": 5.81, "r²SCAN": 5.28, "PBEsol": 3.59, "PBEsol on the mesh": 3.89}, "η_in_HSE06": 0.2}, {"nucleus": "²⁷Al", "count": 2, "place_Å": "0.87 -3.23 1.49", "from_the_nearest_atom_with_the_most_spin_Å": 3.91, "neighbours": "4 N at 1.86 to 1.91 Å", "spin_on_each_atom": {"HSE06": -0.005, "DD-PBE0": -0.004, "r²SCAN": -0.006, "PBEsol": -0.001, "PBEsol on the mesh": -0.001}, "spin_in_its_sphere_in_HSE06": {"s": -0.003, "p": -0.006, "d": 0.003}, "isotropic_a_MHz": {"HSE06": -9.31, "DD-PBE0": -9.25, "r²SCAN": -8.64, "PBEsol": -6.08, "PBEsol on the mesh": -6.34}, "axial_b_MHz": {"HSE06": 0.32, "DD-PBE0": 0.32, "r²SCAN": 0.23, "PBEsol": 0.18, "PBEsol on the mesh": 0.2}, "principal_values_in_HSE06_MHz": [-9.72, -9.53, -8.67], "axis_of_b_in_HSE06": "0.81 -0.49 0.33", "quadrupole_coupling_eQVzz/h_MHz": {"HSE06": 6.72, "DD-PBE0": 6.71, "r²SCAN": 5.89, "PBEsol": 4.97, "PBEsol on the mesh": 5.08}, "η_in_HSE06": 0.57}, {"nucleus": "²⁷Al", "count": 2, "place_Å": "-2.42 -3.24 1.49", "from_the_nearest_atom_with_the_most_spin_Å": 5.24, "neighbours": "4 N at 1.86 to 1.90 Å", "spin_on_each_atom": {"HSE06": -0.004, "DD-PBE0": -0.004, "r²SCAN": -0.006, "PBEsol": -0.001, "PBEsol on the mesh": -0.001}, "spin_in_its_sphere_in_HSE06": {"s": -0.003, "p": -0.006, "d": 0.004}, "isotropic_a_MHz": {"HSE06": -9.2, "DD-PBE0": -9.14, "r²SCAN": -8.5, "PBEsol": -5.95, "PBEsol on the mesh": -6.32}, "axial_b_MHz": {"HSE06": 0.31, "DD-PBE0": 0.31, "r²SCAN": 0.22, "PBEsol": 0.17, "PBEsol on the mesh": 0.19}, "principal_values_in_HSE06_MHz": [-9.59, -9.42, -8.58], "axis_of_b_in_HSE06": "0.81 0.48 -0.33", "quadrupole_coupling_eQVzz/h_MHz": {"HSE06": 6.31, "DD-PBE0": 6.3, "r²SCAN": 5.49, "PBEsol": 4.58, "PBEsol on the mesh": 4.71}, "η_in_HSE06": 0.66}, {"nucleus": "²⁷Al", "count": 2, "place_Å": "2.45 -0.47 1.50", "from_the_nearest_atom_with_the_most_spin_Å": 1.86, "neighbours": "4 N at 1.86 to 1.89 Å", "spin_on_each_atom": {"HSE06": -0.002, "DD-PBE0": -0.002, "r²SCAN": -0.004, "PBEsol": 0.001, "PBEsol on the mesh": 0.001}, "spin_in_its_sphere_in_HSE06": {"s": -0.003, "p": -0.006, "d": 0.004}, "isotropic_a_MHz": {"HSE06": -8.94, "DD-PBE0": -8.88, "r²SCAN": -8.76, "PBEsol": -7.18, "PBEsol on the mesh": -7.22}, "axial_b_MHz": {"HSE06": 0.28, "DD-PBE0": 0.28, "r²SCAN": 0.22, "PBEsol": 0.3, "PBEsol on the mesh": 0.3}, "principal_values_in_HSE06_MHz": [-9.37, -9.08, -8.38], "axis_of_b_in_HSE06": "0.82 -0.45 0.35", "quadrupole_coupling_eQVzz/h_MHz": {"HSE06": -3.68, "DD-PBE0": -3.67, "r²SCAN": -3.34, "PBEsol": -3.13, "PBEsol on the mesh": -3.12}, "η_in_HSE06": 0.82}, {"nucleus": "²⁷Al", "count": 2, "place_Å": "-0.80 -2.34 -1.19", "from_the_nearest_atom_with_the_most_spin_Å": 4.08, "neighbours": "4 N at 1.85 to 1.95 Å", "spin_on_each_atom": {"HSE06": -0.002, "DD-PBE0": -0.002, "r²SCAN": -0.003, "PBEsol": 0.002, "PBEsol on the mesh": 0.002}, "spin_in_its_sphere_in_HSE06": {"s": -0.002, "p": -0.005, "d": 0.003}, "isotropic_a_MHz": {"HSE06": -7.2, "DD-PBE0": -7.17, "r²SCAN": -7.08, "PBEsol": -5.34, "PBEsol on the mesh": -5.43}, "axial_b_MHz": {"HSE06": 0.31, "DD-PBE0": 0.31, "r²SCAN": 0.23, "PBEsol": 0.2, "PBEsol on the mesh": 0.2}, "principal_values_in_HSE06_MHz": [-7.52, -7.51, -6.58], "axis_of_b_in_HSE06": "-0.01 -0.17 0.98", "quadrupole_coupling_eQVzz/h_MHz": {"HSE06": 11.1, "DD-PBE0": 11.1, "r²SCAN": 10.3, "PBEsol": 9.28, "PBEsol on the mesh": 9.37}, "η_in_HSE06": 0.22}], "agreement_between_methods": {"about": "Each is against HSE06. The overlap is 1 − Σ|s − s′|/Σ(|s| + |s′|) over all atoms, and is 1 where their spins are the same. The counts and the mean are over the shells above that have a principal value of 5 MHz or more in HSE06, and the mean is of the changes' sizes, in the principal value whose axis lies nearest to that of HSE06's largest. DD-PBE0 has nearly HSE06's share of exact exchange in this host, so their agreement is little test.", "DD-PBE0": {"overlap_of_the_atoms'_spins": 1.0, "shells_with_the_same_sign_of_a": "7 of 7", "same_strongest_shell": true, "mean_change_in_the_largest_principal_value_percent": 1}, "r²SCAN": {"overlap_of_the_atoms'_spins": 0.93, "shells_with_the_same_sign_of_a": "7 of 7", "same_strongest_shell": true, "mean_change_in_the_largest_principal_value_percent": 13}, "PBEsol": {"overlap_of_the_atoms'_spins": 0.78, "shells_with_the_same_sign_of_a": "6 of 7", "same_strongest_shell": true, "mean_change_in_the_largest_principal_value_percent": 41}}, "host_crystal": {"space_group": "P6_3mc", "primitive_cell_Å": ["3.1071 0.0000 0.0000", "-1.5536 2.6908 0.0000", "0.0000 0.0000 4.9789"], "supercell_matrix": [[-4, 0, 0], [1, -2, 2], [2, 5, 0]], "nearest_image_Å": 12.4}, "run_times": ["a rough start in PBEsol or PBEsol+U, an HSE06 relaxation, and the couplings in HSE06 and then in the three other methods, and in PBEsol on a mesh, in VASP (160 atoms): 2,290 s on 16 vCPUs (Intel Xeon).", "a rough start in PBEsol or PBEsol+U and an HSE06 relaxation of the other state, in VASP (160 atoms): 1,672 s on 16 vCPUs (Intel Xeon)."]}